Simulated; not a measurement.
{"formula": "Sc7Ir2S2", "space_group": "Imm2", "property": "Bader charges", "method": {"name": "r²SCAN, with Bader's analysis of the density", "program": "our DFT code", "known_error": "In our tests on over 100 crystals, our DFT code's and VASP's mean charges of an element differed by 0.01 e in the median, and by about 0.3 e at most, in perchlorates, where our DFT code's match a calculation with all the electrons."}, "notes": ["Sites are numbered by element in the order of the structure's list, and are given only where an element's atoms differ by 0.05 e or more.", "A Bader charge is not an oxidation state: in a salt it's usually smaller, and in an alloy it also counts how the atoms share the space.", "Our own script averages the atoms' charges, and gives any maximum of the density on a bond between two like atoms of a non-metal or metalloid to those atoms.", "Electrons between the atoms, as in an electride, count as an atom's unless the density has a maximum there.", "The values leave out spin–orbit coupling."], "structure": {"cell": {"a": 3.656, "b": 13.747, "c": 8.47}, "sites": [["Sc", "2a", 0, 0, 0], ["Sc", "4d", 0, 0.1199, 0.4088], ["Sc", "4d", 0, 0.3191, 0.6302], ["Sc", "4d", 0, 0.3653, 0.2502], ["Ir", "4d", 0, 0.2368, 0.9317], ["S", "2a", 0, 0, 0.655], ["S", "2b", 0, 0.5, 0.7517]], "relaxed_in": "r²SCAN", "starting_structure": "a calculated one, made by putting other elements into a structure from the Materials Project or the Crystallography Open Database and relaxing it with the learned potential PET-OMat"}, "values": {"mean_charges_e": {"Sc": 1.4, "Ir": -3.22, "S": -1.68}, "charges_of_unlike_sites_e": {"Sc1": 1.02, "Sc2": 1.5, "Sc3": 1.39, "Sc4": 1.49, "S1": -1.64, "S2": -1.71}, "mean_basin_volumes_Å3": {"Sc": 12.7, "Ir": 36.0, "S": 26.1}}, "ground_state": {"method": "r²SCAN", "program": "our DFT code", "energy_above_hull_meV_per_atom": 34, "magnetic_order": "none"}, "run_times": {"this_property": ["Our DFT code, r²SCAN single point with Bader charges (11 atoms, 432 k-points): 73 s on 4 vCPUs (AMD EPYC)."]}}